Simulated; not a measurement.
{"formula": "HfMnRuRh", "space_group": "F-43m", "property": "Mössbauer parameters", "of": {"nucleus": "99Ru"}, "method": {"name": "r²SCAN", "program": "dft", "known_error": "In our tests its isomer shifts missed 11 measured ones by 0.06 mm/s on average, of a range of 1.9."}, "notes": ["The parameters are for atoms at rest. Velocities are for the γ ray of 89.4 keV. The coupling is eQVzz, for the excited level's tabulated quadrupole moment Q of +231 mb (Stone, IAEA, INDC(NDS)-0833, 2021).", "The hyperfine field rests on the calculated magnetic order, leaves out its orbital and dipolar parts, which can be as large, and isn't given as a value. In our tests on two oxides, with parallel spins, it was 0.9 and 2.9 times the measured one.", "The isomer shift is against Ru metal, from the density at the nucleus by a straight line that is fitted to the measured shifts of 11 sites. Four of those are complex ions, which we calculated in salts of our own choice. We haven't compared this nucleus's calculated couplings with measured ones.", "Spin–orbit coupling is left out, which can move the gradients at and beside Hf. In our tests it moved some heavy elements' by next to nothing, and Bi's in Bi₂Se₃ by over half.", "The gradients are those of the magnetic state, whose order, uneven filling of the orbitals or slight distortion can give a site a gradient or an asymmetry that the structure's symmetry forbids.", "A range runs over a site's atoms, which the magnetic state makes differ.", "The remaining notes are on the crystal's structure and ground state.", "r²SCAN can give a metal moments that are too large, or that the real one lacks, and can choose the wrong order."], "caution": "Some of these results are doubtful; see the notes after them.", "structure": {"cell": {"a": 6.284}, "sites": [["Hf", "4a", 0, 0, 0], ["Mn", "4b", 0.5, 0.5, 0.5], ["Ru", "4c", 0.25, 0.25, 0.25], ["Rh", "4d", 0.75, 0.75, 0.75]], "relaxed_in": "r²SCAN", "starting_structure": "a calculated one from the Alexandria database"}, "values": {"sites": {"Ru": {"isomer_shift_mm_per_s": {"from": -0.27, "to": -0.24}, "quadrupole_coupling_mm_per_s": {"from": -0.02, "to": 0.07}, "Vzz_1e21_V_per_m2": {"from": -0.24, "to": 0.91}, "asymmetry": 0, "Vzz_axis": "along ⟨111⟩ (along its bonds to Hf and Mn)", "contact_hyperfine_field_T": null}}}, "ground_state": {"method": "r²SCAN", "program": "dft", "energy_above_hull_meV_per_atom": 49, "magnetic_order": "antiferromagnetic"}, "notes_on_the_results": {"notes": ["At Ru, a coarser mesh of k-points changes the quadrupole coupling by 0.01 mm/s.", "At Ru the calculation gives a contact hyperfine field of size 13.9 to 31.9 T.", "By Löwdin's projections, Ru's d orbitals hold 7.59 electrons, and dxy + dx²−y² − (dxz + dyz)/2 − dz² is +0.04, with z along the axis of Vzz. These counts move charge from anions to cations, so they compare only between sites with like neighbours, and to about 0.03 electron. A positive imbalance makes Vzz more positive, but uneven p orbitals, which aren't counted, often outweigh it.", "The structure's symmetry would allow no gradient at Ru, but the magnetic order, or a distortion too slight to be shown, breaks that symmetry.", "The remaining notes are on the crystal's structure and ground state.", "In its magnetic order, a distortion shifts atoms by up to 0.02 Å, which is averaged out in the structure that is given."]}, "run_times": {"this_property": ["r²SCAN single point with electric field gradients, 2 runs (16 atoms, spin-polarised): 60 s (432 k-points) and 2.4 min (784 k-points) on 16 vCPUs (Intel Xeon).", "r²SCAN single point (16 atoms, 1,024 k-points, spin-polarised): 3.8 min on 16 vCPUs (Intel Xeon).", "Together these used 1.9 vCPU-hours."]}}